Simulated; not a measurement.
{"step": "SiCl3* → SiCl2* + Cl*", "face": "HfSi(210)", "about": "Part of a network of reactions for the thermal atomic layer deposition of HfSi on itself. The slab was cut from the crystal at rev-vdW-DF2's lattice (a = 6.878, b = 3.778, c = 5.234 Å), and is 6.0 Å thick, with its lowest 42% of atoms held and Si outermost. In rev-vdW-DF2 it had the lowest surface energy of 39 endings of 9 low-index faces that aren't polar, each in its smallest cell, at chemical potentials midway between those of the film's equilibria with its two neighbouring solids. In rev-vdW-DF2's tests of this slab with Cl, CO and an adatom, a finer k-mesh than the energies' moved an energy of adsorption by up to 0.004 eV (0.2%), a wider cell (where the site was the same) by 0.009 eV (0.5%), and more held layers by 0.07 eV (4.1%), where the percentages are of those energies' mean size.", "method": "Plane-wave PAW DFT in our DFT code. rev-vdW-DF2 made the structures and vibrations, from starts that learned potentials proposed, and r²SCAN+rVV10, optB88-vdW and RPBE are single points on those structures. optB88-vdW is close kin to rev-vdW-DF2, so their agreement shows little, and RPBE has no dispersion, so it binds large fragments too weakly. A star marks what is adsorbed. Each fragment is alone in its cell on a clean face, where a film that grows is crowded and rough. Energies are electronic, with no zero-point energy unless they say so. The slab is Hf24Si24, with its lowest 20 atoms held, in a cell of 1.07 nm² by 22.5 Å, with a dipole correction. Its k-mesh is 2×2 shifted for structures and 3×3 for energies, which are extrapolated from a Gaussian smearing of 0.2 eV. Each energy had a search for lower electronic states. rev-vdW-DF2's also tested for a magnet, and the other methods have spin only where it found one. Wavenumbers are with the slab held still, so by the reduced mass the stretch of a bond to one of its atoms is too low, by up to about half where that atom is much the lighter. Reactants and products are each at their lowest found, and apart, from runs that aren't among those timed here. Atoms count as bonded within 1.22 times the sum of their covalent radii plus 0.1 Å, and hollows of different stacking aren't told apart.", "search": "The learned potential PET-MAD began 18 scans and 40 guesses with the bonds half made, and refined the lowest, which it also tried at 24 other places. Another learned potential climbed from 32 copies of the lowest tops. DFT tried 3 of the lowest paths, and a lower one may exist. Moves between sites and conformers are taken to be faster than the step. One calculator jumped between all these structures, which is the likely cause of any warning on its trajectory's energy.", "known_errors": ["Against 15 barriers of small molecules on Ru, Rh, Ir and NiAl, derived from measurements (three are those of functionals that match molecular beams, one of them RPBE), the mean absolute error was 0.41 eV (46% of the mean size) in rev-vdW-DF2, 0.50 (55%) in r²SCAN+rVV10, 0.35 (39%) in optB88-vdW and 0.16 (18%) in RPBE. On average rev-vdW-DF2 put the 7 from the gas 0.56 eV (77%) too low, the 5 splittings on the surface 0.29 eV (31%) too low and the 3 recombinations 0.28 eV (22%) too high. In rev-vdW-DF2, 29 differences between them of over 0.2 eV (0.87 on average) were 58% off, and 86% had the right sign. So rev-vdW-DF2 missed our pass mark (0.2 eV and 25%, with differences under 50% off and 85% right in sign). RPBE met it. Trends between faces are barely tested. No measured case had a halogen, a precursor or a large ligand, or was on Mo or a silicide.", "A random 162 steps were searched again on PET-MAD alone, about three times as hard and from another seed. In rev-vdW-DF2 its top was over 0.1 eV lower (about 14% of a typical barrier) in 24, and that much higher in 11. Only 10 of the lower ones were converged saddles that lead to the products, and those were at most 0.5 eV lower.", "As a test of the program alone, VASP made r²SCAN+rVV10 single points on the same structures for 1099 steps of smaller fragments without spin. Its barriers differed from our DFT code's by a mean 0.004 eV (0.6% of their mean size), and by at most 0.03."], "outcome": "The top is a saddle that was converged on DFT's forces, with a negative curvature along its mode. DFT relaxations from its two sides gave the structures before and after it. Those could stop at 0.05 eV/Å, so either may be a shelf and no true minimum.", "top_above_the_reactants_eV": {"rev-vdW-DF2": 0.08, "r²SCAN+rVV10": 0.12, "optB88-vdW": 0.07, "RPBE": 0.07, "range": "0.05 eV, of values near zero (0.05 eV without RPBE)"}, "reaction_energy_eV": {"rev-vdW-DF2": -0.35, "r²SCAN+rVV10": -0.3, "optB88-vdW": -0.35, "RPBE": -0.27, "range": "0.08 eV, 25% of their mean size (0.05 eV without RPBE)", "signs": "agree"}, "rates": {"about": "By transition-state theory, at kT/h over the highest in free energy of the top and the two sides, with no tunnelling, diffusion or count of equivalent paths. Where two fragments meet, a constant is per site, and is to be multiplied by both coverages. The adsorbate's atoms vibrate harmonically on a rigid slab, with imaginary modes and those under 50 cm⁻¹ raised to that, which understates the entropy of what is loosely bound.", "°C": [200, 300, 400], "forward": {"rev-vdW-DF2_zero_point_change_to_the_top_eV": -0.01, "rev-vdW-DF2_prefactor_over_the_top_at_300_°C_per_s": "5.5e+12", "log10_rate_constant_per_s": {"rev-vdW-DF2": [12.0, 12.1, 12.2], "r²SCAN+rVV10": [11.6, 11.8, 12.0], "optB88-vdW": [12.1, 12.2, 12.3], "RPBE": [12.1, 12.3, 12.3], "range": [0.5, 0.5, 0.3], "range_without_RPBE": [0.5, 0.4, 0.3]}}, "backward": {"rev-vdW-DF2_zero_point_change_to_the_top_eV": 0.0, "rev-vdW-DF2_prefactor_over_the_top_at_300_°C_per_s": "2.5e+12", "log10_rate_constant_per_s": {"rev-vdW-DF2": [7.8, 8.6, 9.2], "r²SCAN+rVV10": [7.9, 8.7, 9.2], "optB88-vdW": [7.9, 8.7, 9.2], "RPBE": [8.8, 9.4, 9.9], "range": [1.0, 0.8, 0.7], "range_without_RPBE": [0.1, 0.1, 0.0]}}}, "in_rev-vdW-DF2": {"apart": {"SiCl3*": "Si to 1 Hf; Cl to 1 Hf (×2)", "Cl*": "Cl to 1 Hf", "SiCl2*": "Cl to 1 Hf (×2); Si to 3 Hf and 1 Si"}, "along_the_path": {"before": {"eV_against_the_top_on_the_structures_mesh": -0.09, "parting_Si2–Cl4_Å": 2.31, "bonded": "Si to 1 Hf; Cl to 1 Hf (×2)"}, "top": {"eV_against_the_top_on_the_structures_mesh": 0.0, "parting_Si2–Cl4_Å": 2.87, "bonded": "Si to 1 Hf; Cl to 1 Hf (×2)"}, "after": {"eV_against_the_top_on_the_structures_mesh": -0.17, "parting_Si2–Cl4_Å": 4.03, "bonded": "Si to 2 Hf and 1 Si; Cl to 1 Hf (×2)"}}, "at_the_top": {"bonds_to_the_slab_Å": {"Si2–Hf(s)": [2.57], "Cl3–Hf(s)": [2.71], "Cl4–Hf(s)": [2.45]}, "own_bonds_Å": {"Cl1–Si2": 2.08, "Si2–Cl3": 2.23}, "bader_charge_e": -0.94, "bader_charges_e": {"Cl1": -0.72, "Si2": 1.13, "Cl3": -0.71, "Cl4": -0.63}, "work_function_eV": {"clean": 4.4, "with_it": 4.96}, "d_band_centre_of_the_bonded_atoms_when_clean_eV": 1.4, "largest_move_of_a_slab_atom_Å": 0.3, "wavenumbers_cm-1": "86i 43 60 75 92 121 145 173 205 269 347 513", "structure_Å": "Cl1 0.00 0.00 3.44; Si2 -0.82 -0.65 1.64; Cl3 -1.46 -2.70 2.28; Cl4 -3.38 0.53 2.22; Hf(s) -0.55 -0.20 -0.87; Hf(s) -1.19 -3.47 -0.30; Hf(s) -3.54 1.11 -0.15"}}, "run_times": ["a search for a fragment's poses with the learned potential PET-MAD (52 atoms): 432 s on 16 vCPUs (Intel Xeon).", "a search for a step's saddles with the learned potential PET-MAD (52 atoms): 223 s on 16 vCPUs (AMD EPYC).", "rev-vdW-DF2 search for a saddle and its ends in our DFT code, with the learned potential PET-MAD choosing the steps, 2 runs (52 atoms): 273 to 397 s each on 16 vCPUs (AMD EPYC).", "rev-vdW-DF2 relaxation of a slab in our DFT code (48 atoms): 69 s on 16 vCPUs (Intel Xeon).", "rev-vdW-DF2 single point on a slab in our DFT code, with a search for lower electronic states, 3 runs (48 to 52 atoms): 25 to 600 s each on 16 vCPUs (Intel Xeon).", "r²SCAN+rVV10 single point on a slab in our DFT code, with a search for lower electronic states, 2 runs (48 to 52 atoms): 90 to 124 s each on 16 vCPUs (AMD EPYC, Intel Xeon).", "optB88-vdW single point on a slab in our DFT code, with a search for lower electronic states, 2 runs (48 to 52 atoms): 50 to 69 s each on 16 vCPUs (AMD EPYC, Intel Xeon).", "RPBE single point on a slab in our DFT code, with a search for lower electronic states, 2 runs (48 to 52 atoms): 24 to 36 s each on 16 vCPUs (AMD EPYC, Intel Xeon).", "searches for saddles and their ends with a learned potential, and not DFT (52 atoms): 40 s on one shared H100.", "rev-vdW-DF2 force constants of an adsorbate by finite differences in our DFT code (52 atoms): 266 s on 16 vCPUs (AMD EPYC)."]}